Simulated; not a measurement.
{"formula": "BaLa2MnSe5", "space_group": "I4/mcm", "property": "band gap", "method": {"name": "HSE06, without phonons or spin–orbit coupling", "program": "dft", "known_error": "In our tests on eight chalcogenides of divalent manganese, HSE06 missed the measured gap by 0.3 eV on average, and was about 1 eV too narrow in the one oxide."}, "notes": ["Coordinates of k are in the reciprocal axes of the conventional cell.", "The remaining notes are on the crystal's structure and ground state.", "r²SCAN+rVV10 can choose the wrong magnetic order, or give one to a crystal that really has none."], "values": {"band_gap_eV": 1.66, "gap_type": "direct", "valence_top_at": "zone-boundary point k = (0, 0, 1)", "conduction_bottom_at": "zone-boundary point k = (0, 0, 1)", "least_direct_gap_eV": 1.66}, "structure": {"cell": {"a": 8.274, "c": 14.383}, "sites": [["Ba", "4a", 0, 0, 0.25], ["La", "8h", 0.1591, 0.6591, 0], ["Mn", "4b", 0, 0.5, 0.25], ["Se", "4c", 0, 0, 0], ["Se", "16l", 0.1545, 0.6545, 0.3642]], "relaxed_in": "r²SCAN+rVV10", "starting_structure": "a guess, made by putting other elements into another crystal's structure, and relaxing or resizing it with learned potentials"}, "ground_state": {"method": "r²SCAN+rVV10", "program": "dft", "energy_above_hull_meV_per_atom": 0, "band_gap_eV": 1.31, "magnetic_order": "antiferromagnetic"}, "run_times": {"this_property": ["HSE06 single point with band energies (18 atoms, 16 k-points, bands at 2 k-points, spin-polarised): 1.8 min on 16 vCPUs (AMD EPYC).", "PBEsol+U single point (18 atoms, 9 k-points, spin-polarised): 18 s on 4 vCPUs (AMD EPYC).", "HSE06 single point (18 atoms, 16 k-points, spin-polarised): 4.1 min on 16 vCPUs (AMD EPYC).", "Together these used 95 vCPU-minutes."]}}